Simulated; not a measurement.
{"material": "amorphous Sm₀.₉Al₀.₁O₁.₀₉N₀.₂₇ on GaAs", "family": "amorphous insulators on silicon, germanium and other cubic channels", "design": {"channel": "GaAs", "host": "Sm", "guest": "Al", "share": 0.1, "nitrogen": 0.2}, "what": "one periodic stack of amorphous Sm₀.₉Al₀.₁O₁.₀₉N₀.₂₇ and GaAs(001), with two interfaces", "formula": "Al5Ga48Sm48As40N17O66", "method": "A stack is periodic, with two abrupt interfaces on GaAs(001), and has no native oxide, interlayer, hydrogen or fixed charge. Both of the channel's faces end in Ga. The insulator has just enough extra anions to take the electrons of the faces' cut bonds. The insulator was melted and quenched between the faces by the learned potential PET-MAD, with every mass set to 25 u, under restraints that keep the channel whole, its back bonds free of anions, the anions apart and the film unpolarised. Then r²SCAN relaxed it for up to about eight steps at one k-point, with the channel's inner planes held, and lined up the two sides by the potentials at their atoms. The insulator's edges are medians over 6 cells of the glass alone, which PET-MAD quenched and r²SCAN relaxed. They are from PBE0 with 1/ε∞ of exact exchange, in one snapshot of PET-MAD's zero-point and 300 K vibrations. The channel's edges are HSE06's at r²SCAN's lattice, with the valence edge raised as spin–orbit coupling raises r²SCAN's. The code is our DFT code, but for the channel's lattice and spin–orbit shift and the glass's ε∞, which are VASP's.", "check_against_measurements": {"summary": "This method failed its check, against internal photoemission from one group on 12 channels and photoemission from seven groups on silicon. Between channels, a change in the insulator's conduction edge over the channel's valence edge was 0.68 eV off (root mean square), where 0.5 was allowed and predicting no change gives 0.70. A change of insulator was 0.69 eV off for electrons, against 0.64, and 0.87 for holes, against 0.92. Without silica, both were about twice as far off as predicting no change. Against internal photoemission, the conduction edges of insulators other than silica lay 0.5 eV too low on silicon, on average, and 0.5 eV too high on germanium. Barriers for holes were 0.7 eV too high on average, and Al₂O₃'s and HfO₂'s on silicon 0.9 to 2.3 eV too high. Nine of the alloy channels weren't compared, SiGe among them. The channel's gap, which the barrier for electrons subtracts, is unchecked, as are the density, the permittivity and the bonds.", "properties": {}}, "known_limit": "Where our DFT code holds a lanthanide's 4f shell in the core, it uses pslibrary's PAW files with an added f projector. That projector was set by agreement with VASP, so a repeat in VASP isn't wholly independent.", "caveats": ["The potential feels no long-range field, and it sets where the ions near the interface end up, and so the interface's dipole. Melting eight pairs again in r²SCAN moved their mean barriers by up to 0.7 eV, and the standard errors leave that out.", "A stack has a gap if r²SCAN gives it over 0.3 eV at its one k-point. The others are averaged in, and the mean is unsound if they are the majority.", "The learned potential treated Sm as Y. DFT has Sm with its 4f shell in the core, so the edges leave out any 4f levels.", "By our own rule, a cell is partly crystallised if its cations' strongest Bragg peak is over half a perfect crystal's. Glassy ones have 0.15 to 0.4 of it, and some lie between.", "The hybrid's gaps of these glasses can miss those of real films by about 2 eV either way. Silica's is 9.9 eV against a measured 8.9 (Afanas'ev and Stesmans, 2000)."], "this_stack": {"electron_barrier_ev": 1.829, "hole_barrier_ev": 0.686, "r2scan_gap_at_one_k_point_ev": 1.32}, "mean_of_all_stacks": {"electron_barrier_ev": 1.511, "hole_barrier_ev": 1.001, "percent_with_a_gap": 90.0}, "partly_crystallised": false, "strongest_bragg_peak_of_the_cations": 0.206, "mean_atom_of_the_channel_faces": {"bonds_to_insulator_anions": 1.938, "bonds_to_insulator_cations": 0.125, "bonds_along_the_face": 0.0, "share_with_under_four_bonds": 0.062}, "largest_force_left_ev_angstrom": 0.043, "quench_ps": 14.1, "structure_from_learned_potential": {"lattice_angstrom": [[11.336, 0.0, 0.0], [0.0, 11.336, 0.0], [0.0, 0.0, 33.129]], "sites_fractional": [["Ga", 0.9755, 0.9833, 0.4277], ["Ga", 0.2936, 0.2825, 0.4262], ["Ga", 0.0462, 0.5444, 0.4299], ["Ga", 0.2463, 0.7657, 0.4202], ["Ga", 0.4644, 0.9592, 0.431], ["Ga", 0.761, 0.2647, 0.426], ["Ga", 0.4909, 0.496, 0.4224], ["Ga", 0.7666, 0.7649, 0.4291], ["As", 0.1358, 0.3843, 0.3885], ["As", 0.3767, 0.1185, 0.3857], ["As", 0.1148, 0.885, 0.3817], ["As", 0.3697, 0.6265, 0.3813], ["As", 0.6328, 0.3826, 0.3828], ["As", 0.8756, 0.1291, 0.3852], ["As", 0.6207, 0.8712, 0.3883], ["As", 0.8842, 0.6282, 0.3879], ["Ga", 0.0057, 0.255, 0.3434], ["Ga", 0.2503, 0.0051, 0.3409], ["Ga", 0.9977, 0.7498, 0.3409], ["Ga", 0.2495, 0.5002, 0.3402], ["Ga", 0.5021, 0.2493, 0.3423], ["Ga", 0.746, 0.0, 0.3433], ["Ga", 0.5018, 0.7497, 0.342], ["Ga", 0.758, 0.5064, 0.3415], ["As", 0.125, 0.125, 0.2994], ["As", 0.375, 0.375, 0.2994], ["As", 0.125, 0.625, 0.2994], ["As", 0.375, 0.875, 0.2994], ["As", 0.625, 0.125, 0.2994], ["As", 0.875, 0.375, 0.2994], ["As", 0.625, 0.625, 0.2994], ["As", 0.875, 0.875, 0.2994], ["Ga", 0.0, 0.0, 0.2566], ["Ga", 0.25, 0.25, 0.2566], ["Ga", 0.0, 0.5, 0.2566], ["Ga", 0.25, 0.75, 0.2566], ["Ga", 0.5, 0.0, 0.2566], ["Ga", 0.75, 0.25, 0.2566], ["Ga", 0.5, 0.5, 0.2566], ["Ga", 0.75, 0.75, 0.2566], ["As", 0.125, 0.375, 0.2139], ["As", 0.375, 0.125, 0.2139], ["As", 0.125, 0.875, 0.2139], ["As", 0.375, 0.625, 0.2139], ["As", 0.625, 0.375, 0.2139], ["As", 0.875, 0.125, 0.2139], ["As", 0.625, 0.875, 0.2139], ["As", 0.875, 0.625, 0.2139], ["Ga", 0.0, 0.25, 0.1711], ["Ga", 0.25, 0.0, 0.1711], ["Ga", 0.0, 0.75, 0.1711], ["Ga", 0.25, 0.5, 0.1711], ["Ga", 0.5, 0.25, 0.1711], ["Ga", 0.75, 0.0, 0.1711], ["Ga", 0.5, 0.75, 0.1711], ["Ga", 0.75, 0.5, 0.1711], ["As", 0.125, 0.125, 0.1283], ["As", 0.375, 0.375, 0.1283], ["As", 0.125, 0.625, 0.1283], ["As", 0.375, 0.875, 0.1283], ["As", 0.625, 0.125, 0.1283], ["As", 0.875, 0.375, 0.1283], ["As", 0.625, 0.625, 0.1283], ["As", 0.875, 0.875, 0.1283], ["Ga", 0.9976, 0.0045, 0.0849], ["Ga", 0.2472, 0.2533, 0.0843], ["Ga", 0.0048, 0.4977, 0.0843], ["Ga", 0.256, 0.7484, 0.0844], ["Ga", 0.5055, 0.9945, 0.0865], ["Ga", 0.7479, 0.2547, 0.0832], ["Ga", 0.5013, 0.5002, 0.0828], ["Ga", 0.7503, 0.7512, 0.0842], ["As", 0.1377, 0.3896, 0.0379], ["As", 0.3727, 0.1122, 0.0459], ["As", 0.1266, 0.883, 0.0429], ["As", 0.396, 0.6416, 0.0403], ["As", 0.6326, 0.381, 0.0358], ["As", 0.8776, 0.1318, 0.0383], ["As", 0.6405, 0.8883, 0.0399], ["As", 0.8806, 0.6284, 0.0405], ["Ga", 0.991, 0.2781, 0.9991], ["Ga", 0.2744, 0.9751, 0.9989], ["Ga", 0.0301, 0.738, 0.0009], ["Ga", 0.2495, 0.5549, 0.9965], ["Ga", 0.5093, 0.2186, 0.0058], ["Ga", 0.7433, 0.0235, 0.9899], ["Ga", 0.519, 0.785, 0.9914], ["Ga", 0.7886, 0.5086, 0.9883], ["Sm", 0.7812, 0.7795, 0.9275], ["Sm", 0.6229, 0.2898, 0.5901], ["O", 0.4149, 0.6417, 0.8771], ["O", 0.268, 0.5419, 0.5226], ["O", 0.8013, 0.2388, 0.564], ["Sm", 0.3676, 0.7921, 0.9155], ["Sm", 0.6407, 0.5898, 0.5194], ["Sm", 0.5083, 0.0165, 0.6644], ["O", 0.6773, 0.9818, 0.8434], ["Al", 0.0829, 0.686, 0.9235], ["Sm", 0.595, 0.0032, 0.9066], ["N", 0.5759, 0.7745, 0.9378], ["Sm", 0.5525, 0.9727, 0.5323], ["Al", 0.8304, 0.8448, 0.5043], ["N", 0.3123, 0.5786, 0.6311], ["O", 0.0629, 0.7864, 0.7763], ["N", 0.2099, 0.237, 0.7691], ["O", 0.4965, 0.0592, 0.4744], ["O", 0.1791, 0.7996, 0.6883], ["Sm", 0.861, 0.1012, 0.8543], ["O", 0.038, 0.0339, 0.8784], ["O", 0.2944, 0.3028, 0.5742], ["Sm", 0.9757, 0.2126, 0.7631], ["Sm", 0.8784, 0.1179, 0.5148], ["Sm", 0.9893, 0.4127, 0.6876], ["O", 0.5552, 0.4101, 0.5349], ["O", 0.7783, 0.5279, 0.5609], ["O", 0.98, 0.7978, 0.9424], ["Sm", 0.6025, 0.5898, 0.8938], ["N", 0.3431, 0.8607, 0.4548], ["Sm", 0.4194, 0.2006, 0.7379], ["Sm", 0.0903, 0.8641, 0.8391], ["N", 0.747, 0.9584, 0.5323], ["Sm", 0.3377, 0.0991, 0.5861], ["Sm", 0.7617, 0.2052, 0.6821], ["O", 0.8574, 0.8924, 0.4508], ["O", 0.407, 0.8186, 0.7968], ["O", 0.0547, 0.5533, 0.8975], ["O", 0.248, 0.2321, 0.477], ["Sm", 0.9832, 0.3716, 0.9089], ["O", 0.1544, 0.3277, 0.8851], ["Sm", 0.7235, 0.786, 0.7002], ["N", 0.964, 0.5868, 0.6581], ["O", 0.9698, 0.8013, 0.5221], ["N", 0.752, 0.2703, 0.4801], ["O", 0.0147, 0.2602, 0.5321], ["Sm", 0.0478, 0.6912, 0.7169], ["Al", 0.2005, 0.0709, 0.7559], ["O", 0.5007, 0.1581, 0.7979], ["O", 0.7455, 0.7239, 0.4836], ["Sm", 0.0915, 0.9164, 0.5626], ["O", 0.1948, 0.0053, 0.8085], ["Al", 0.7451, 0.8433, 0.8266], ["O", 0.4667, 0.9471, 0.5937], ["Sm", 0.0131, 0.0129, 0.9411], ["O", 0.0518, 0.2184, 0.9505], ["Sm", 0.2553, 0.4408, 0.756], ["O", 0.1828, 0.9691, 0.6191], ["O", 0.3787, 0.1524, 0.6469], ["Sm", 0.5439, 0.2607, 0.4929], ["O", 0.5202, 0.5913, 0.4657], ["O", 0.4042, 0.2743, 0.9667], ["O", 0.7701, 0.5876, 0.9404], ["O", 0.6845, 0.895, 0.6457], ["O", 0.2959, 0.5013, 0.817], ["Sm", 0.0791, 0.6396, 0.5194], ["O", 0.9145, 0.8359, 0.701], ["O", 0.1068, 0.3547, 0.6379], ["O", 0.6016, 0.1884, 0.8883], ["O", 0.8981, 0.8909, 0.8315], ["Sm", 0.2617, 0.2064, 0.9252], ["O", 0.6146, 0.1268, 0.9727], ["N", 0.381, 0.3791, 0.707], ["O", 0.8739, 0.3736, 0.9698], ["Sm", 0.4419, 0.625, 0.8098], ["O", 0.9912, 0.4976, 0.4793], ["Sm", 0.2337, 0.04, 0.4753], ["O", 0.4334, 0.9336, 0.8816], ["Sm", 0.5601, 0.768, 0.6175], ["O", 0.3316, 0.1536, 0.8649], ["Sm", 0.4069, 0.5069, 0.5752], ["O", 0.8672, 0.311, 0.7232], ["Sm", 0.1638, 0.1946, 0.8357], ["Sm", 0.9212, 0.917, 0.7636], ["Sm", 0.7807, 0.0166, 0.6051], ["Sm", 0.3149, 0.3348, 0.6468], ["O", 0.564, 0.484, 0.8371], ["Sm", 0.9662, 0.2339, 0.6043], ["Sm", 0.2511, 0.5099, 0.881], ["O", 0.9584, 0.0485, 0.571], ["O", 0.8191, 0.3532, 0.6393], ["Sm", 0.3451, 0.8203, 0.7329], ["N", 0.3439, 0.0209, 0.7345], ["O", 0.385, 0.6181, 0.7422], ["O", 0.4986, 0.4048, 0.6226], ["O", 0.8367, 0.263, 0.8919], ["N", 0.4963, 0.6871, 0.5495], ["N", 0.7216, 0.8501, 0.768], ["N", 0.4442, 0.816, 0.6709], ["Sm", 0.1143, 0.5576, 0.6147], ["O", 0.0419, 0.487, 0.5584], ["O", 0.5841, 0.4277, 0.9321], ["Sm", 0.0464, 0.9771, 0.6741], ["O", 0.5195, 0.159, 0.5498], ["Sm", 0.7926, 0.542, 0.6281], ["O", 0.2468, 0.0022, 0.5359], ["O", 0.4282, 0.3588, 0.4451], ["O", 0.9792, 0.2293, 0.8266], ["O", 0.332, 0.5171, 0.9497], ["Sm", 0.88, 0.3998, 0.5247], ["Sm", 0.388, 0.9986, 0.8228], ["N", 0.1415, 0.6537, 0.9729], ["N", 0.9032, 0.1022, 0.6503], ["Sm", 0.6515, 0.0398, 0.7762], ["Sm", 0.3776, 0.6833, 0.4954], ["O", 0.3788, 0.3674, 0.8939], ["O", 0.177, 0.76, 0.8879], ["O", 0.8294, 0.0937, 0.7816], ["O", 0.6472, 0.1381, 0.6297], ["N", 0.6476, 0.6379, 0.6598], ["O", 0.719, 0.7371, 0.8645], ["O", 0.1476, 0.7306, 0.578], ["O", 0.603, 0.1147, 0.7149], ["O", 0.2096, 0.03, 0.9512], ["Sm", 0.496, 0.2958, 0.8495], ["Al", 0.4346, 0.4059, 0.9412], ["Sm", 0.2785, 0.7919, 0.6332], ["Sm", 0.1804, 0.3549, 0.5259], ["N", 0.7961, 0.9884, 0.9362], ["Sm", 0.4589, 0.5576, 0.6829], ["O", 0.3786, 0.8683, 0.9778], ["O", 0.0403, 0.0411, 0.4744], ["Sm", 0.7025, 0.2747, 0.9359], ["N", 0.0529, 0.0491, 0.7341], ["O", 0.0925, 0.5066, 0.7315], ["O", 0.1536, 0.6611, 0.4524]]}, "structure_after_r2scan": {"lattice_angstrom": [[11.336, 0.0, 0.0], [0.0, 11.336, 0.0], [0.0, 0.0, 33.129]], "sites_fractional": [["Ga", 0.9655, 0.9692, 0.4315], ["Ga", 0.2818, 0.2706, 0.4236], ["Ga", 0.0373, 0.5312, 0.429], ["Ga", 0.2361, 0.7527, 0.4173], ["Ga", 0.4577, 0.9453, 0.4288], ["Ga", 0.7426, 0.2524, 0.4251], ["Ga", 0.4785, 0.4869, 0.4201], ["Ga", 0.7569, 0.7583, 0.4271], ["As", 0.129, 0.3778, 0.3867], ["As", 0.3753, 0.1125, 0.3842], ["As", 0.1069, 0.8827, 0.3824], ["As", 0.364, 0.6208, 0.3789], ["As", 0.6272, 0.3796, 0.3818], ["As", 0.8735, 0.1228, 0.3876], ["As", 0.6166, 0.8672, 0.3865], ["As", 0.8806, 0.6251, 0.3873], ["Ga", 0.0001, 0.2492, 0.3435], ["Ga", 0.2464, 0.0013, 0.3408], ["Ga", 0.9944, 0.7466, 0.3406], ["Ga", 0.2442, 0.4941, 0.3392], ["Ga", 0.4986, 0.2461, 0.3418], ["Ga", 0.7455, 0.9984, 0.3434], ["Ga", 0.4978, 0.7463, 0.341], ["Ga", 0.7553, 0.5038, 0.3415], ["As", 0.125, 0.125, 0.2994], ["As", 0.375, 0.375, 0.2994], ["As", 0.125, 0.625, 0.2994], ["As", 0.375, 0.875, 0.2994], ["As", 0.625, 0.125, 0.2994], ["As", 0.875, 0.375, 0.2994], ["As", 0.625, 0.625, 0.2994], ["As", 0.875, 0.875, 0.2994], ["Ga", 0.0, 0.0, 0.2566], ["Ga", 0.25, 0.25, 0.2566], ["Ga", 0.0, 0.5, 0.2566], ["Ga", 0.25, 0.75, 0.2566], ["Ga", 0.5, 0.0, 0.2566], ["Ga", 0.75, 0.25, 0.2566], ["Ga", 0.5, 0.5, 0.2566], ["Ga", 0.75, 0.75, 0.2566], ["As", 0.125, 0.375, 0.2139], ["As", 0.375, 0.125, 0.2139], ["As", 0.125, 0.875, 0.2139], ["As", 0.375, 0.625, 0.2139], ["As", 0.625, 0.375, 0.2139], ["As", 0.875, 0.125, 0.2139], ["As", 0.625, 0.875, 0.2139], ["As", 0.875, 0.625, 0.2139], ["Ga", 0.0, 0.25, 0.1711], ["Ga", 0.25, 0.0, 0.1711], ["Ga", 0.0, 0.75, 0.1711], ["Ga", 0.25, 0.5, 0.1711], ["Ga", 0.5, 0.25, 0.1711], ["Ga", 0.75, 0.0, 0.1711], ["Ga", 0.5, 0.75, 0.1711], ["Ga", 0.75, 0.5, 0.1711], ["As", 0.125, 0.125, 0.1283], ["As", 0.375, 0.375, 0.1283], ["As", 0.125, 0.625, 0.1283], ["As", 0.375, 0.875, 0.1283], ["As", 0.625, 0.125, 0.1283], ["As", 0.875, 0.375, 0.1283], ["As", 0.625, 0.625, 0.1283], ["As", 0.875, 0.875, 0.1283], ["Ga", 0.9972, 0.0042, 0.0861], ["Ga", 0.2441, 0.2551, 0.0858], ["Ga", 0.0041, 0.4972, 0.0847], ["Ga", 0.2555, 0.7471, 0.0861], ["Ga", 0.5072, 0.9921, 0.0883], ["Ga", 0.7492, 0.253, 0.0849], ["Ga", 0.5028, 0.4982, 0.0844], ["Ga", 0.7541, 0.7465, 0.086], ["As", 0.1355, 0.3861, 0.0389], ["As", 0.3654, 0.1085, 0.0522], ["As", 0.1247, 0.8783, 0.0463], ["As", 0.3952, 0.6395, 0.0437], ["As", 0.6323, 0.3784, 0.0401], ["As", 0.876, 0.1285, 0.0412], ["As", 0.6417, 0.8819, 0.045], ["As", 0.8779, 0.6237, 0.0422], ["Ga", 0.9843, 0.2758, 0.001], ["Ga", 0.2773, 0.9705, 0.0049], ["Ga", 0.0267, 0.7346, 0.0048], ["Ga", 0.2469, 0.5504, 0.0013], ["Ga", 0.5021, 0.2169, 0.0148], ["Ga", 0.7368, 0.0157, 0.9959], ["Ga", 0.5218, 0.7772, 0.9975], ["Ga", 0.782, 0.4993, 0.9912], ["Sm", 0.7763, 0.7724, 0.9276], ["Sm", 0.5937, 0.2696, 0.5915], ["O", 0.4104, 0.6312, 0.8794], ["O", 0.2362, 0.5261, 0.523], ["O", 0.7721, 0.2168, 0.5632], ["Sm", 0.3509, 0.7612, 0.9271], ["Sm", 0.6178, 0.5776, 0.5192], ["Sm", 0.4762, 0.9929, 0.6692], ["O", 0.6584, 0.9561, 0.8528], ["Al", 0.0714, 0.6708, 0.9294], ["Sm", 0.5639, 0.9857, 0.9175], ["N", 0.5726, 0.7609, 0.9443], ["Sm", 0.5056, 0.937, 0.5332], ["Al", 0.798, 0.825, 0.5046], ["N", 0.2861, 0.565, 0.6332], ["O", 0.061, 0.7691, 0.7803], ["N", 0.1954, 0.2203, 0.7759], ["O", 0.4691, 0.0405, 0.4742], ["O", 0.1497, 0.7851, 0.6867], ["Sm", 0.8395, 0.0811, 0.8639], ["O", 0.0306, 0.021, 0.8835], ["O", 0.2659, 0.2939, 0.5733], ["Sm", 0.953, 0.2172, 0.7724], ["Sm", 0.8441, 0.0912, 0.5116], ["Sm", 0.961, 0.3845, 0.6908], ["O", 0.5293, 0.3929, 0.5356], ["O", 0.7532, 0.511, 0.5625], ["O", 0.9754, 0.787, 0.9491], ["Sm", 0.5972, 0.5716, 0.8978], ["N", 0.3394, 0.8429, 0.451], ["Sm", 0.4003, 0.1865, 0.7414], ["Sm", 0.0818, 0.8418, 0.8449], ["N", 0.7079, 0.9285, 0.5339], ["Sm", 0.308, 0.0876, 0.5872], ["Sm", 0.7359, 0.1815, 0.6852], ["O", 0.8362, 0.8889, 0.453], ["O", 0.3992, 0.8044, 0.7993], ["O", 0.0357, 0.543, 0.9035], ["O", 0.244, 0.2168, 0.4748], ["Sm", 0.965, 0.3564, 0.9044], ["O", 0.1516, 0.3208, 0.8907], ["Sm", 0.7026, 0.7679, 0.7055], ["N", 0.9401, 0.5655, 0.6627], ["O", 0.9335, 0.7823, 0.5239], ["N", 0.721, 0.2494, 0.4786], ["O", 0.9856, 0.2367, 0.5293], ["Sm", 0.0257, 0.6685, 0.719], ["Al", 0.1791, 0.0609, 0.7593], ["O", 0.4839, 0.1389, 0.8036], ["O", 0.7278, 0.7048, 0.4791], ["Sm", 0.0698, 0.9045, 0.5565], ["O", 0.1802, 0.9865, 0.811], ["Al", 0.7309, 0.8236, 0.832], ["O", 0.4297, 0.9213, 0.6], ["Sm", 0.0079, 0.0052, 0.9486], ["O", 0.0426, 0.2103, 0.9538], ["Sm", 0.2327, 0.4269, 0.7619], ["O", 0.1551, 0.9642, 0.6163], ["O", 0.3553, 0.139, 0.6495], ["Sm", 0.5107, 0.2409, 0.4919], ["O", 0.4988, 0.5757, 0.4649], ["O", 0.3958, 0.2825, 0.9785], ["O", 0.7728, 0.5801, 0.9444], ["O", 0.6609, 0.874, 0.6497], ["O", 0.3057, 0.4678, 0.8234], ["Sm", 0.0483, 0.6216, 0.519], ["O", 0.8964, 0.8229, 0.7068], ["O", 0.0834, 0.3355, 0.6398], ["O", 0.5717, 0.1748, 0.8989], ["O", 0.8836, 0.8659, 0.8414], ["Sm", 0.2579, 0.2037, 0.933], ["O", 0.5984, 0.1104, 0.9845], ["N", 0.3564, 0.3659, 0.7118], ["O", 0.8665, 0.3651, 0.9745], ["Sm", 0.4442, 0.609, 0.8115], ["O", 0.9804, 0.4697, 0.4763], ["Sm", 0.2316, 0.0189, 0.4715], ["O", 0.4035, 0.9098, 0.8905], ["Sm", 0.54, 0.7442, 0.6204], ["O", 0.3214, 0.1411, 0.8728], ["Sm", 0.3777, 0.4885, 0.5748], ["O", 0.828, 0.2952, 0.7303], ["Sm", 0.1489, 0.1742, 0.8425], ["Sm", 0.9127, 0.9034, 0.77], ["Sm", 0.7514, 0.9947, 0.6049], ["Sm", 0.2899, 0.3223, 0.6501], ["O", 0.5655, 0.4649, 0.8411], ["Sm", 0.9439, 0.2159, 0.6031], ["Sm", 0.2423, 0.5035, 0.8849], ["O", 0.9285, 0.0294, 0.5699], ["O", 0.7956, 0.33, 0.6413], ["Sm", 0.3076, 0.8038, 0.7371], ["N", 0.3133, 0.0085, 0.7328], ["O", 0.3516, 0.6012, 0.7482], ["O", 0.4755, 0.3943, 0.6258], ["O", 0.8064, 0.2454, 0.898], ["N", 0.4694, 0.6775, 0.5491], ["N", 0.7097, 0.8308, 0.7757], ["N", 0.4192, 0.7856, 0.6767], ["Sm", 0.0877, 0.5392, 0.6156], ["O", 0.0087, 0.4642, 0.5585], ["O", 0.5814, 0.4254, 0.9452], ["Sm", 0.0293, 0.9665, 0.6768], ["O", 0.487, 0.1344, 0.5511], ["Sm", 0.7678, 0.5215, 0.6302], ["O", 0.2504, 0.9682, 0.533], ["O", 0.41, 0.3539, 0.4421], ["O", 0.9615, 0.241, 0.8398], ["O", 0.3381, 0.5288, 0.9551], ["Sm", 0.8473, 0.3786, 0.5223], ["Sm", 0.3764, 0.9789, 0.8296], ["N", 0.1449, 0.6547, 0.978], ["N", 0.8801, 0.0836, 0.6512], ["Sm", 0.6365, 0.0219, 0.7822], ["Sm", 0.3487, 0.6664, 0.4929], ["O", 0.3762, 0.3627, 0.9037], ["O", 0.17, 0.7312, 0.893], ["O", 0.818, 0.0817, 0.7936], ["O", 0.6168, 0.1156, 0.6326], ["N", 0.6275, 0.6173, 0.6659], ["O", 0.7077, 0.7111, 0.8666], ["O", 0.1187, 0.7154, 0.5775], ["O", 0.583, 0.0869, 0.7203], ["O", 0.2068, 0.0214, 0.9588], ["Sm", 0.4787, 0.2849, 0.8532], ["Al", 0.4311, 0.4071, 0.95], ["Sm", 0.2588, 0.7819, 0.6306], ["Sm", 0.1521, 0.3381, 0.521], ["N", 0.7867, 0.9855, 0.9427], ["Sm", 0.4329, 0.5487, 0.6863], ["O", 0.3943, 0.8786, 0.9845], ["O", 0.0313, 0.0097, 0.4803], ["Sm", 0.6862, 0.2586, 0.946], ["N", 0.0283, 0.0483, 0.7392], ["O", 0.0543, 0.4766, 0.7399], ["O", 0.1422, 0.6501, 0.4512]]}, "definitions": "The barrier for holes is the channel's valence edge less the insulator's, and that for electrons is the insulator's conduction edge less the channel's. By our own rule, the glass's valence edge passes over one filled level for every 20 anions, which in oxides usually puts it 0.2 to 0.7 eV under the highest, and with nitrogen can put it further. Its conduction edge passes over up to as many empty levels that are spread over fewer than ten atoms.", "run_times": ["r²SCAN and HSE06 on the channel's crystal in our DFT code (8 atoms): 46 s on 16 vCPUs (Intel Xeon).", "melt, quench and vibrations of the glass with PET-MAD, 6 runs (97 atoms): 1,919 to 2,380 s each on 4 vCPUs (AMD EPYC).", "r²SCAN relaxation of the glass in our DFT code, 6 runs (97 atoms): 232 to 1,202 s each on 16 vCPUs (AMD EPYC, Intel Xeon).", "levels of the glass in our DFT code, once with HSE06 and twice with dielectric-dependent PBE0, 6 runs (97 atoms): 254 to 548 s each on 16 vCPUs (AMD EPYC, Intel Xeon).", "melt and quench of the insulator on the channel with PET-MAD, 10 runs (224 atoms): 637 to 1,278 s each on 16 vCPUs (AMD EPYC, Intel Xeon).", "r²SCAN relaxation of the stack in our DFT code, 10 runs (224 atoms): 346 to 1,030 s each on 16 vCPUs (AMD EPYC, Intel Xeon)."]}